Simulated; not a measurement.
{"formula": "Rb2MoO2S2", "space_group": "C2/c", "property": "relaxed structure and formation energy", "method": {"name": "r²SCAN+rVV10", "program": "dft", "known_error": "On compounds with a large volume per atom in our tests, it missed measured formation enthalpies by 0.06 eV per atom and volumes by 1.7% on average. Its competing phases and elements may have used one too. Put on one zero, their energies agreed within 0.13 meV per atom in nine of ten, but about one magnetic run in fifty ended in another state."}, "notes": ["A learned potential took the relaxation's first steps, and DFT finished it. No distortion of lower symmetry was looked for, except any that an order of spins or orbitals brings, so the crystal may be unstable against one.", "The hull is built from a list of measured and predicted phases of these elements, in the same method. Most of those were relaxed by a learned potential and then loosely by DFT, which in a few left the potential's cell as it was.", "In our tests the cohesive energies of 22 transition metals missed by 0.4 eV per atom on average, and a compound carries its elements' errors in proportion.", "The formation energy is relative to bcc Rb, bcc Mo, O₂ molecules and orthorhombic S₈.", "The gap in r²SCAN+rVV10 is typically 20 to 30% too narrow, by our tests."], "structure": {"cell": {"a": 11.172, "b": 7.351, "c": 9.553, "beta": 118.86}, "sites": [["Rb", "8f", 0.2008, 0.0574, 0.3362], ["Mo", "4e", 0, 0.578, 0.25], ["O", "8f", 0.1474, 0.4446, 0.3231], ["S", "8f", 0.0139, 0.2442, 0.9453]], "relaxed_in": "r²SCAN+rVV10", "before_relaxation": {"source": "a calculated one from the Materials Project", "space_group": "C2/c", "cell": {"a": 11.787, "b": 7.455, "c": 10.19, "beta": 121.06}, "sites": [["Rb", "8f", 0.2105, 0.0543, 0.335], ["Mo", "4e", 0, 0.5783, 0.25], ["O", "8f", 0.1455, 0.4436, 0.3262], ["S", "8f", 0.0149, 0.245, 0.9358]]}}, "values": {"formation_energy_eV_per_atom": -1.728, "energy_above_hull_meV_per_atom": 0, "cohesive_energy_eV_per_atom": 4.52, "band_gap_eV": 2.31, "gap_is_direct": false, "least_direct_gap_eV": 2.53, "density_g_per_cm3": 3.51, "volume_Å3_per_atom": 24.54, "magnetic_order": "none", "dimensions_of_bonding": 3, "is_polar": false, "nearest_neighbours_Å": {"Mo–O": 1.75, "Mo–S": 2.22, "Rb–O": 2.85}, "neighbours": {"Rb": "3 O (1 at 2.85, 1 at 2.89 and 1 at 2.90 Å) and 5 S at 3.42 to 3.66 Å [1 more S at 4.10 Å]", "Mo": "2 O at 1.75 Å (112° apart) and 2 S at 2.22 Å [MoO₂S₂ tetrahedron]", "O": "1 Mo at 1.75 Å and 3 Rb (1 at 2.85, 1 at 2.89 and 1 at 2.90 Å)", "S": "1 Mo at 2.22 Å and 5 Rb at 3.42 to 3.66 Å"}, "shortest_distances_of_other_pairs_Å": {"Rb–Mo": 3.81, "Rb–Rb": 3.96}, "lowest_mixture_of_other_formulas": [{"formula": "Rb2MoO4", "space_group": "C2/m", "share_of_atoms": 0.5, "formation_energy_eV_per_atom": -2.299, "structure_is_from": "the Materials Project"}, {"formula": "Rb2MoS4", "space_group": "Pnma", "share_of_atoms": 0.5, "formation_energy_eV_per_atom": -1.137, "structure_is_from": "the Materials Project"}], "energy_above_that_mixture_meV_per_atom": -10}, "notes_on_the_results": {"notes": ["Another structure of this formula, one from the Materials Project in space group P2_1/c, lies 7 meV per atom above the crystal.", "No moments survive from a start with parallel spins.", "The band gap is indirect, from Γ to the zone-boundary point k = (0.5, 0.5, 0). The least direct gap lies at a point near k = (0, 0.76, 0). Here k is in the reciprocal axes of the conventional cell."]}, "run_times": {"relaxation_and_ground_state": ["r²SCAN+rVV10 single point, 2 runs (14 atoms): 8 s (36 k-points, spin-polarised) and 11 s (128 k-points) on 16 vCPUs (AMD EPYC).", "r²SCAN+rVV10 relaxation (14 atoms, 36 k-points, 6 steps): 11 s on 16 vCPUs (AMD EPYC).", "r²SCAN+rVV10 single point with band energies, 2 runs (14 atoms, 36 k-points): 7 s (bands at 34 k-points) and 8 s (bands at 48 k-points) on 16 vCPUs (AMD EPYC).", "r²SCAN+rVV10 single point with band energies (14 atoms, 36 k-points, bands at 15 k-points): 13 s on 4 vCPUs (AMD EPYC).", "Together these used 13 vCPU-minutes."]}}